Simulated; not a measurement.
{"formula": "C8H8CuN6O4", "space_group": "P2_1/c", "property": "refractive index and optical absorption", "method": {"name": "r²SCAN+rVV10 by independent particles, moved to HSE06's gap, without excitons, local fields, phonons or spin–orbit coupling", "program": "dft", "known_error": "We have no test on magnets, and in our tests on 54 other crystals with direct gaps over 1.2 eV, it missed the refractive index measured below the gap by 3% on average."}, "notes": ["The onsets share the error of HSE06's gap. In our tests on nine magnetic oxides of copper, HSE06's gap was always wider than the measured one, by 1.4 eV on average.", "Coordinates of k are in the reciprocal axes of the conventional cell.", "The remaining notes are on the crystal's structure and ground state.", "Without a U, the gap in r²SCAN+rVV10 of a compound with moments on an open d shell can be several times too narrow.", "r²SCAN+rVV10 can choose the wrong magnetic order, or give one to a crystal that really has none."], "caution": "Some of these results are doubtful; see the notes after them.", "values": {"refractive_index_at_long_wavelengths": 1.87, "electronic_permittivity": 3.49, "refractive_index_at_589_nm": 1.96, "refractive_index_at_589_nm_by_polarisation": {"along b": 1.68, "at 50° from a": 2.02, "at 34° from c": 2.15}, "birefringence_at_long_wavelengths": 0.428, "birefringence_at_589_nm": 0.475, "abbe_number": null, "onset_of_direct_absorption_at_1_per_μm_eV": 2.79, "onset_above_band_gap_eV": 0.3, "onset_of_direct_absorption_at_10_per_μm_eV": 3.38, "direct_absorption_at_589_nm_per_μm": 0, "efficiency_of_an_ideal_solar_cell_0.5_μm_thick_by_direct_absorption_percent": 6.8}, "structure": {"cell": {"a": 11.605, "b": 6.434, "c": 7.395, "beta": 106.19}, "sites": [["Cu", "2a", 0, 0, 0], ["C", "4e", 0.17, 0.0381, 0.8003], ["C", "4e", 0.2283, 0.0453, 0.6579], ["C", "4e", 0.2332, 0.5144, 0.494], ["C", "4e", 0.4211, 0.5672, 0.7159], ["O", "4e", 0.0116, 0.6507, 0.8774], ["O", "4e", 0.351, 0.5345, 0.5242], ["N", "4e", 0.054, 0.0836, 0.7744], ["N", "4e", 0.1725, 0.5289, 0.6145], ["N", "4e", 0.2784, 0.0432, 0.5423], ["H", "4e", 0.2164, 0.5488, 0.7531], ["H", "4e", 0.3945, 0.7116, 0.7703], ["H", "4e", 0.4088, 0.0628, 0.3033], ["H", "4e", 0.4865, 0.0759, 0.7891]], "relaxed_in": "r²SCAN+rVV10", "starting_structure": "a measured one from the Crystallography Open Database"}, "ground_state": {"method": "r²SCAN+rVV10", "program": "dft", "energy_above_hull_meV_per_atom": 421, "magnetic_order": "ferromagnetic", "kind_of_order_is_decided_in_this_method": false}, "notes_on_the_results": {"notes": ["Every transition is moved up by 1.49 eV, which makes the least direct gap 2.57 eV, as in HSE06. The band gap in HSE06 is 2.50 eV, and without phonons nothing is absorbed between the two.", "The transition across r²SCAN+rVV10's least direct gap, at the zone-boundary point k = (0.5, 0, 0), is weak: its Kane energy 2|p|²/m is 0.05 eV, as a mean over polarisations. The first transition at that point whose mean Kane energy is 1 eV or more lies 1.96 eV higher.", "Some polarisation reaches 1 per μm at 2.57 eV, and at 3.38 eV all of them do, a spread of 0.82 eV. The first polarisation lies nearly perpendicular to the ab plane and the last nearly perpendicular to the bc plane, 71° apart. In between, the strongest absorption falls back to 0.75 per μm, at 3.26 eV.", "Up to 10 eV, the mean ε₂, smoothed, has peaks of 2.8 at 3.9 eV, 3.1 at 4.9 eV, 3.4 at 6.6 eV and 2.3 at 9.7 eV.", "The mean index rises by 0.1153 from 656 to 486 nm, for an Abbe number of 8.3, which doesn't count, since the crystal absorbs at or near those wavelengths.", "Sunlight (AM1.5G) offers 6.3 mA/cm² above the band gap of 2.50 eV, of which a film 500 nm thick on a mirror, with no reflection at its front, absorbs 3.4 by direct transitions. With only the radiative loss of a perfect absorber with that gap, a film's efficiency would be 6.8%. That is as uncertain as the absorption near the edge.", "The shift exceeds the gap that it corrects, so the strength of the absorption near the edge is uncertain. Where that absorption is strong, the index is uncertain too, even at long wavelengths. In a magnet one shift for all transitions is crude, and those within an ion's own shell, which colour many such crystals, are missing. Local fields would lower the index and the absorption most for light polarised perpendicular to its layers. In our tests on four layered semiconductors, that index less the one within the layers was 0.2 to 0.6 too high, so a large birefringence may be half the real one, and a small one many times too small or of the wrong sign.", "The remaining notes are on the crystal's structure and ground state.", "Its volume ends 6% smaller than in the measured structure from which it began. The calculation leaves out thermal and zero-point expansion.", "The magnetic order is undecided, since the lowest states are too close to rank with confidence.", "The gap depends on the order: in r²SCAN+rVV10 and on the same k-points, another state, with opposed spins and no net moment, has a gap that is 0.10 eV wider."]}, "run_times": {"this_property": ["HSE06 single point with band energies (54 atoms, 12 k-points, bands at 6 k-points, spin-polarised): 94 s on 16 vCPUs (AMD EPYC).", "r²SCAN+rVV10 single point with independent-particle optics, 2 runs (54 atoms, 96 k-points, spin-polarised): 93 s (1 k-point for the optics, 65 empty bands) and 50 min (130 empty bands) on 16 vCPUs (AMD EPYC).", "Together these used 14 vCPU-hours."]}}